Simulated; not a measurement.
{"formula": "C2H12ClNNa2O8P2", "space_group": "P2_1/m", "property": "orbital make-up of the electronic states", "method": {"name": "r²SCAN+rVV10, with Löwdin's projections of the states", "program": "our DFT code", "known_error": "In our tests on 61 crystals, our DFT code and VASP agreed within 0.05 eV on a centre and 1 point on a share nine times in ten, but another choice of orbitals often changes a share by 10 to 60% of itself, and typically moves a centre by 0.1 eV, or by 0.3 for an early metal's d and 0.7 for a metal's p."}, "notes": ["Our DFT code projects the states on free atoms' orbitals, made orthogonal by Löwdin's method, and our own script averages over energy, so counts and shares are approximate.", "A shell's centre is the mean energy of the middle 80% of its filled states, over all its element's atoms, and its marks are the means around their 10% and 90% points. Its count includes its share of the bonds, so a formally empty shell has one too.", "What a shell has below the lowest energy that is counted, as in the 2s bands of N, O and F, is left out, so its count can be short.", "Energies are from the valence-band top, and states are counted down to −12 eV. A shell may have gaps between its marks, so its centre is a mean and needn't be a level. Weight in a distant band can pull a mark far out, and the centre too.", "The shares of the highest filled and the lowest empty state are means over any states that are degenerate with them. Those within 0.3 eV can differ, since a flatter band nearby can outweigh that state.", "The remaining notes are on the crystal's structure and ground state.", "The gap in r²SCAN+rVV10 is typically 20 to 30% too narrow, by our tests."], "caution": "Some of these results are doubtful; see the notes after them.", "values": {"filled_shells": {"C 2p": {"electrons_per_atom": 3.2, "centre_eV": -4.2, "lower_mark_eV": -8.4, "upper_mark_eV": -1.1}, "P 3p": {"electrons_per_atom": 1.3, "centre_eV": -5.19, "lower_mark_eV": -8.9, "upper_mark_eV": -2.5}, "O 2p": {"electrons_per_atom": 5.0, "centre_eV": -2.88, "lower_mark_eV": -7.0, "upper_mark_eV": -0.9}, "N 2p": {"electrons_per_atom": 3.9, "centre_eV": -6.91, "lower_mark_eV": -8.9, "upper_mark_eV": -3.1}, "H 1s": {"electrons_per_atom": 0.5, "centre_eV": -5.98, "lower_mark_eV": -9.2, "upper_mark_eV": -2.9}, "Cl 3p": {"electrons_per_atom": 5.7, "centre_eV": -0.24, "lower_mark_eV": -0.9, "upper_mark_eV": 0.0}}, "shares_within_0.3_eV_of_the_valence_band_top_percent": {"Cl 3p": 80, "O 2p": 14, "C 2p": 2, "N 2p": 1, "H 1s": 1, "the rest": 2}, "shares_within_0.3_eV_of_the_conduction_band_bottom_percent": {"H 1s": 28, "C 2p": 3, "O 2p": 3, "P 3p": 3, "the rest": 62}, "shares_of_the_highest_filled_state_percent": {"Cl 3p": 78, "O 2p": 15, "N 2p": 3, "C 2p": 1, "H 1s": 1, "the rest": 1}, "shares_of_the_lowest_empty_state_percent": {"H 1s": 28, "C 2p": 3, "O 2p": 2, "P 3p": 2, "the rest": 63}}, "structure": {"cell": {"a": 5.454, "b": 10.269, "c": 10.202, "beta": 104.71}, "sites": [["Na", "2a", 0, 0, 0], ["Na", "2e", 0.3293, 0.25, 0.9916], ["C", "2e", 0.2373, 0.25, 0.3669], ["C", "2e", 0.2625, 0.25, 0.52], ["P", "4f", 0.3741, 0.0987, 0.317], ["O", "4f", 0.2025, 0.5102, 0.3581], ["O", "4f", 0.2434, 0.0636, 0.8537], ["O", "4f", 0.3381, 0.0953, 0.1665], ["O", "4f", 0.3546, 0.5885, 0.5992], ["N", "2e", 0.9602, 0.25, 0.296], ["H", "2e", 0.4614, 0.25, 0.5759], ["H", "2e", 0.9253, 0.25, 0.1903], ["H", "4f", 0.1308, 0.6707, 0.6736], ["H", "4f", 0.1241, 0.0577, 0.7655], ["H", "4f", 0.1722, 0.1638, 0.5494], ["H", "4f", 0.265, 0.5429, 0.4558], ["H", "4f", 0.3933, 0.0144, 0.8476], ["Cl", "2e", 0.8106, 0.25, 0.9749]], "relaxed_in": "r²SCAN+rVV10", "starting_structure": "a measured one from the Crystallography Open Database"}, "ground_state": {"method": "r²SCAN+rVV10", "program": "our DFT code", "energy_above_hull_meV_per_atom": 76, "magnetic_order": "none"}, "notes_on_the_results": {"notes": ["The rest of the states lies in shells that aren't named, such as most elements' outer s, or in no orbital, as between the atoms. At the conduction-band bottom it is so large that the named shells are a poor description. Most metals' empty p shells aren't projected on, so their neighbours' counts and shares take in part of that weight."]}, "run_times": {"this_property": ["Our DFT code, r²SCAN+rVV10 single point with density of states (56 atoms, 45 k-points, 396-point k-mesh for the density of states): 2.3 min on 16 vCPUs (AMD EPYC)."]}}